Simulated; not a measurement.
{"formula": "NaMg2V3O10", "space_group": "P-1", "property": "refractive index and optical absorption", "method": {"name": "r²SCAN by independent particles, moved to HSE06's gap, without excitons, local fields, phonons or spin–orbit coupling", "program": "dft", "known_error": "In our tests on 54 crystals with direct gaps over 1.2 eV, it missed the refractive index measured below the gap by 3% on average, while Abbe numbers were about a quarter too high, and absorption near the edge was often only half the measured."}, "notes": ["The onsets share the error of HSE06's gap. In our tests on 35 oxides of early transition metals to which it gave over 4 eV, HSE06's gap was always wider than the measured one, mostly an edge of absorption, by 1.0 eV on average.", "Coordinates of k are in the reciprocal axes of the conventional cell.", "The remaining notes are on the crystal's structure and ground state.", "In a chromate or an alkali metal's vanadate, the gap in r²SCAN can be too wide, as four were by 15 to 23% in our tests."], "structure": {"cell": {"a": 6.735, "b": 6.76, "c": 9.597, "alpha": 104.83, "beta": 100.33, "gamma": 101.78}, "sites": [["Na", "2i", 0.1447, 0.0206, 0.3678], ["Mg", "2i", 0.2559, 0.4302, 0.7049], ["Mg", "2i", 0.2915, 0.8159, 0.9819], ["V", "2i", 0.2685, 0.3375, 0.0455], ["V", "2i", 0.2729, 0.5727, 0.3861], ["V", "2i", 0.3866, 0.9508, 0.6906], ["O", "2i", 0.0224, 0.2406, 0.0411], ["O", "2i", 0.0582, 0.6345, 0.322], ["O", "2i", 0.2231, 0.3963, 0.4764], ["O", "2i", 0.2267, 0.105, 0.6531], ["O", "2i", 0.2734, 0.7568, 0.7558], ["O", "2i", 0.2871, 0.4964, 0.9333], ["O", "2i", 0.371, 0.1318, 0.9871], ["O", "2i", 0.372, 0.9117, 0.2094], ["O", "2i", 0.4038, 0.481, 0.2429], ["O", "2i", 0.4339, 0.8068, 0.5189]], "relaxed_in": "r²SCAN", "starting_structure": "a measured one from the Crystallography Open Database"}, "values": {"refractive_index_at_long_wavelengths": 1.96, "electronic_permittivity": 3.84, "refractive_index_at_589_nm": 2.01, "refractive_index_at_589_nm_by_polarisation": {"at 35° from c": 1.94, "at 25° from a": 2.03, "at 23° from b": 2.07}, "birefringence_at_long_wavelengths": 0.126, "birefringence_at_589_nm": 0.135, "abbe_number": 24, "onset_of_direct_absorption_at_1_per_μm_eV": 4.53, "onset_above_band_gap_eV": 0.09, "onset_of_direct_absorption_at_10_per_μm_eV": 4.84, "direct_absorption_at_589_nm_per_μm": 0, "efficiency_of_an_ideal_solar_cell_0.5_μm_thick_by_direct_absorption_percent": 0.0}, "ground_state": {"method": "r²SCAN", "program": "dft", "energy_above_hull_meV_per_atom": 0, "magnetic_order": "none"}, "notes_on_the_results": {"notes": ["Every transition is moved up by 1.22 eV, which makes the least direct gap 4.49 eV, as in HSE06. The band gap in HSE06 is 4.44 eV, and without phonons nothing is absorbed between the two.", "The transition across r²SCAN's least direct gap, at the zone-boundary point k = (0.5, −0.5, 0), is weak: its Kane energy 2|p|²/m is 0.01 eV, as a mean over polarisations. The first transition at that point whose mean Kane energy is 1 eV or more lies 1.39 eV higher.", "Some polarisation reaches 1 per μm at 4.50 eV, and at 4.73 eV all of them do, a spread of 0.23 eV. The first polarisation lies at 41° from c and the last at 59° from b, 70° apart.", "Up to 11 eV, the mean ε₂, smoothed, has peaks of 5.1 at 6.0 eV and 5.0 at 7.5 eV."]}, "run_times": {"this_property": ["HSE06 single point with band energies (32 atoms, 18 k-points, bands at 6 k-points): 36 s on 16 vCPUs (AMD EPYC).", "r²SCAN single point with independent-particle optics, 2 runs (32 atoms, 48 k-points): 30 s (1 k-point for the optics, 79 empty bands) and 8.1 min (119 empty bands) on 16 vCPUs (AMD EPYC).", "Together these used 2.4 vCPU-hours."]}}